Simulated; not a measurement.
{"formula": "CaSbO2I", "space_group": "Cmcm", "property": "spin–orbit splittings at the band edges", "method": {"name": "r²SCAN with spin–orbit coupling", "program": "dft", "known_error": "In our tests on 11 semiconductors with no atom heavier than tellurium, r²SCAN's split-off energies were typically 5% under the measured ones (in Carrier and Wei, arXiv:cond-mat/0403409), while its gaps are usually too narrow, and its spin splittings have had only one test against measurement (Sakano et al., arXiv:1205.3005)."}, "notes": ["The bands, and so the gap, were made self-consistent with spin–orbit coupling, with no atom moved.", "The crystal has an inversion, which with time reversal keeps every level twofold, so no band's spins are split.", "Coordinates of k are in the reciprocal axes of the conventional cell.", "The remaining notes are on the crystal's structure and ground state.", "The gap in r²SCAN is typically 20 to 30% too narrow, by our tests."], "structure": {"cell": {"a": 5.665, "b": 13.254, "c": 5.489}, "sites": [["Ca", "4c", 0, 0.0901, 0.25], ["Sb", "4c", 0, 0.4282, 0.25], ["O", "8e", 0.271, 0, 0], ["I", "4c", 0, 0.759, 0.25]], "relaxed_in": "r²SCAN", "starting_structure": "a calculated one, made by putting other elements into a structure from the Materials Project or the Crystallography Open Database and relaxing it with the learned potential PET-OMat"}, "values": {"r²SCAN_gap_without_the_coupling_eV": 3.08, "r²SCAN_gap_with_the_coupling_eV": 3.02, "valence_top_at": "near k = (0.39, 1, 0)", "conduction_bottom_at": "near k = (0.14, 0.01, 0)", "valence_spin_splitting_meV": 0, "valence_spin_splitting_coefficient_α_eV_Å": 0, "conduction_spin_splitting_meV": 0, "conduction_spin_splitting_coefficient_α_eV_Å": 0}, "ground_state": {"method": "r²SCAN", "program": "dft", "energy_above_hull_meV_per_atom": 0, "magnetic_order": "none"}, "notes_on_the_results": {"notes": ["Without the coupling, neither edge is a threefold level that lies clear of the other bands, so no split-off energy is given."]}, "run_times": {"this_property": ["r²SCAN+SOC single point with band energies (10 atoms, 48 k-points, with a search for the band edges over many further k-points): 9 s on 16 vCPUs (AMD EPYC)."]}}